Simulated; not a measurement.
{"formula": "AgMnHF6", "space_group": "P1", "property": "effective masses", "method": {"name": "r²SCAN+U without spin–orbit coupling or phonons, as the bare bands' conductivity masses, averaged over each edge's carriers at 300 K", "program": "The DFT code and BoltzTraP2 26.3.1", "known_error": "We have no test on magnets, whose masses depend strongly on the functional and the U."}, "notes": ["A carrier's mass is the harmonic mean over directions.", "The distance to the next band is the least at one k-point, among the states within 0.1 eV of the edge.", "A density-of-states mass is that of one band with both spins which would hold as many carriers.", "The moments are held in their order, which a real crystal may have lost at 300 K. Another order, even of nearly the same energy, can halve or double a heavy mass.", "These masses can depend strongly on the U, and with the same U two codes differed by a quarter in one of our tests. Real carriers in such a crystal may hop as small polarons, which are left out.", "Coordinates of k are in the reciprocal axes of the conventional cell.", "The remaining notes are on the crystal's structure and ground state.", "r²SCAN+U can choose the wrong magnetic order, or give one to a crystal that really has none."], "caution": "Some of these results are doubtful; see the notes after them.", "values": {"electron_mass_mₑ": 1.0, "electron_masses_by_direction_mₑ": {"at 22° from [1−10]": 0.44, "at 22° from [011]": 1.8, "at 10° from [11−1]": 20}, "electron_density_of_states_mass_mₑ": 1.5, "effective_density_of_conduction_states_at_300_K_per_cm3": 4.7e+19, "conduction_bottom_at": "zone-boundary point k = (0, 0, 0.5)", "distance_to_the_next_conduction_band_of_its_spin_eV": 2.13, "distance_to_the_conduction_bottom_of_the_other_spin_eV": 3.8, "hole_mass_mₑ": 1.5, "hole_masses_by_direction_mₑ": {"at 20° from [1−11]": 0.6, "at 12° from [10−1]": 3.7, "at 17° from [111]": 10}, "hole_density_of_states_mass_mₑ": 2.1, "effective_density_of_valence_states_at_300_K_per_cm3": 7.5e+19, "valence_top_at": "zone-boundary point k = (0, 0, 0.5)", "distance_to_the_next_valence_band_of_its_spin_eV": 0.71, "distance_to_the_valence_top_of_the_other_spin_eV": 0.61}, "structure": {"cell": {"a": 4.957, "b": 5.051, "c": 5.051, "alpha": 100.43, "beta": 115.34, "gamma": 89.71}, "sites": [["Ag", "1a", 0, 0, 0], ["Mn", "1a", 0.3502, 0.4798, 0.6742], ["H", "1a", 0.8506, 0.5184, 0.2063], ["F", "1a", 0.0704, 0.237, 0.6442], ["F", "1a", 0.3141, 0.7109, 0.9857], ["F", "1a", 0.3661, 0.2639, 0.3412], ["F", "1a", 0.6239, 0.7318, 0.6808], ["F", "1a", 0.6934, 0.3088, 0.9762], ["F", "1a", 0.9898, 0.67, 0.3609]], "relaxed_in": "r²SCAN+U (U = 1.7 eV on Mn)", "starting_structure": "a calculated one from the Alexandria database"}, "ground_state": {"method": "r²SCAN+U", "program": "dft", "energy_above_hull_meV_per_atom": 40, "magnetic_order": "ferrimagnetic"}, "notes_on_the_results": {"notes": ["The gap of these bands, 0.26 eV, is well under HSE06's, 1.63, but HSE06 can overstate the gaps of such compounds, so either may be the nearer.", "The real crystal may be a metal, without these band edges.", "The remaining notes are on the crystal's structure and ground state.", "The crystal has moments on Ag, which has no U, and in our tests on such compounds so narrow a gap in r²SCAN+U was typically a seventh of HSE06's."]}, "run_times": {"this_property": ["r²SCAN+U single point with band energies, 5 runs (9 atoms, 336 k-points, spin-polarised): from 33 s (bands at 226 k-points) to 41 s (bands at 320 k-points) on 16 vCPUs (Intel Xeon), summing to 3.0 min.", "BoltzTraP2, band interpolation and Boltzmann transport (9 atoms, 2 bands, 761 irreducible k-points): 15 s on 4 vCPUs (AMD EPYC).", "Together these used 49 vCPU-minutes."]}}